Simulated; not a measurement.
{"formula": "LaTaO4", "space_group": "P2_1/c", "property": "point defect", "of": {"defect": "Cl on O's site", "site": ["O", "4e", 0.4474, 0.083, 0.7894]}, "method": {"name": "HSE06 supercell at one k-point, with the atoms held where r²SCAN left them after a search in PBEsol, and corrected for its size", "program": "VASP 6.6.1, with our DFT code for the band gap and the permittivities, and pydefect 0.10.1 for the correction", "known_error": "Twenty donors' levels were 0.13 eV from measured ones on average, but the eight deeper than 0.1 eV were 0.3 off and the worst 1.2."}, "notes": ["Only the nearest neighbours are listed, so longer bonds may be left out.", "In such a compound of Ta, HSE06's gap may be too wide as well as too narrow, and the levels' depths err with it.", "The remaining notes are on the crystal's structure and ground state.", "In a wide-gap oxide of Ti, V, Nb, Ta, Mo or W, the gap in r²SCAN is typically 0 to 15% below the measured edge of absorption, by our tests."], "caution": "Some of these results are doubtful; see the notes after them.", "values": {"host_band_gap_eV": 5.03, "stable_charges": [1, 0], "further_charges_may_be_stable": true, "transition_levels": [{"charges": "+1/0", "above_valence_band_eV": null, "below_conduction_band_eV": null}]}, "structure": {"cell": {"a": 7.67, "b": 5.576, "c": 7.822, "beta": 101.4}, "sites": [["La", "4e", 0.1552, 0.2275, 0.4027], ["Ta", "4e", 0.3329, 0.7344, 0.197], ["O", "4e", 0.1183, 0.5171, 0.1686], ["O", "4e", 0.1649, -0.01, 0.1368], ["O", "4e", 0.332, 0.6662, 0.9479], ["O", "4e", 0.4474, 0.083, 0.7894]], "relaxed_in": "r²SCAN", "starting_structure": "a measured one from the Crystallography Open Database"}, "ground_state": {"method": "r²SCAN", "program": "our DFT code", "energy_above_hull_meV_per_atom": 0, "magnetic_order": "none"}, "notes_on_the_results": {"notes": ["Charges from +1 to −1 were calculated, in a supercell of 48 atoms whose images lie 9.5 Å apart. There, at one mean-value k-point, away from Γ, VASP relaxed twelve defect structures with PBEsol, and then, with r²SCAN, the best at each charge that the defect held. A relaxation stops, often at its first step in the second functional, once it is predicted to gain under 4 meV more in the first or 8 meV in the second, and that gain is counted. One that runs out of steps may have up to 50 meV left. The size correction (after Kumagai and Oba) uses a static permittivity of 28 to 120 by axis. Of three sites it is on the one that is lowest at a charge of +1, by 0.23 and 0.26 eV in PBEsol. Its other charges were started only there, and on another site its levels may differ. Of the four sites that O has, only three were calculated.", "VASP then ran HSE06 on two of the defect's structures and on the perfect cell, with the atoms held. Those are the states that were stable in r²SCAN or might become so, and the hybrid hasn't tested any other charge. The valence-band top is the perfect cell's highest level, moved by r²SCAN's step from its k-point to the true top, and the gap of 5.0 eV is HSE06's by our DFT code. These values leave out spin–orbit coupling, which narrows the ground state's gap by 0.05 eV.", "As the Fermi level rises through the gap, the defect's charge goes from +1 to 0. (+1/0) isn't settled: at a charge of 0, the study in r²SCAN, with self-interaction taken out, traps its electron, and the hybrid binds it less than that study does, and by under 0.6 eV if at all, on a structure from that study. It isn't known whether the defect can turn negative.", "Counting from the valence-band top, the study from r²SCAN's energies, in the same gap, has (+1/0) at 4.67 eV. That study's energy at a charge of 0 isn't plain r²SCAN's, whose self-interaction tends to spread a carrier. The trapped electron's energy is taken from its orbital, as calculated in the same structure without that carrier. Not all of that study's levels are settled.", "At a charge of +1, it has 2 Ta at 2.43 to 2.50 Å, 3 O at 2.71 to 2.84 Å and 1 La at 2.90 Å, where O had 2 Ta at 1.95 to 2.04 Å, 3 O at 2.58 to 2.86 Å and 1 La at 2.78 Å, and lies 0.4 Å off the site.", "With self-interaction taken out, the study in r²SCAN traps an electron 0.36 eV from the conduction-band bottom, at a charge of 0. Methods can differ by half an eV or more on such a carrier, even on one structure.", "At a charge of −1 the extra electrons spread widely from each of the search's usual starting structures that settled in PBEsol, whose conduction band lies too low. So four distorted starting structures were relaxed again at a k-point where that band lies 0.24 eV higher. None gave a settled structure with those electrons localised in the gap. A DX centre isn't ruled out.", "These further numbers aren't settled. A state at a charge of 0 isn't counted, since a carrier is bound less than in r²SCAN with its self-interaction taken out. If it is counted, then by HSE06's own states, at +1 and 0, (+1/0) lies 0.13 eV below the conduction-band bottom. The energy of so spread an electron depends on the cell. At its one k-point, the perfect crystal's lowest empty level lies 0.07 eV above the conduction-band bottom, and the electron gains up to 0.20 eV by exchange with itself.", "No starting structure put a second electron into the first one's distortion, so a state with two may lie lower than any here, which would deepen its level or add one."]}, "run_times": {"this_property": ["Our DFT code, r²SCAN single point (24 atoms, 32 k-points): 9 s on 4 vCPUs (AMD EPYC 9R45).", "Our DFT code, HSE06 single point with band energies (24 atoms, 18 k-points, bands at 5 k-points): 2.4 min on 16 vCPUs (AMD EPYC).", "Our DFT code, r²SCAN single point with band energies (24 atoms, 54 k-points, bands at 4 k-points): 18 s on 4 vCPUs (Intel Xeon Platinum 8488C).", "Our DFT code, r²SCAN DFPT Γ-point phonons, permittivity and Born charges with their ground state (24 atoms, 32 k-points, further k-points of its own for the field's response): 7.3 min on 4 vCPUs (Intel Xeon Platinum 8488C).", "Our DFT code, r²SCAN DFPT Γ-point phonons with their ground state (24 atoms, 120 k-points): 90 s on 16 vCPUs (AMD EPYC).", "pydefect, finite-size charge corrections, 15 runs: 2 to 3 s each on 4 vCPUs, summing to 33 s.", "Its runs, timed or not, include those on the perfect crystal, and the semilocal search for the defect's structures."]}}